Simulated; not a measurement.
{"subject": "ZnSe with Cl on 6.25% of the Se sites (1.4×10²¹ cm⁻³)", "series": ["Dopants on 6.25% of the Se sites of ZnSe (1.4×10²¹ cm⁻³)", "Cl on Se in ZnSe"], "host": {"name": "ZnSe", "space_group": "F-43m", "conventional_vectors_ang": {"a": [5.667, 0.0, 0.0], "b": [0.0, 5.667, 0.0], "c": [0.0, 0.0, 5.667]}, "about": "Its lattice was relaxed beforehand in our DFT code, with r²SCAN.", "conduction_edge_at": "Γ", "valence_edge_at": "Γ"}, "cell": {"about": "One neutral dopant in a periodic cell with the undoped lattice, so the dopants form an ordered array, all of them substitutional, with no pairs, clusters or compensating defects. It doesn't show whether so much can be dissolved, or how much of it would be active in a real sample. In particular, one neutral dopant can't form a negative DX centre by taking another's electron.", "formula": "Zn16Se15Cl", "nearest_dopants_apart_ang": 9.8, "vectors_ang": [[-5.667, 5.667, 5.667], [5.667, -5.667, 5.667], [5.667, 5.667, -5.667]]}, "structure": {"method": "r²SCAN in VASP 6.6.1 (our patched build), on a k-mesh of 3×3×3, through Γ, with our own optimiser. PBEsol first relaxed 6 starts with no symmetry in a cell of 64 atoms: the dopant on its site, with its neighbours moved out or in, with a bond broken in either of two ways, and shaken. r²SCAN then relaxed the lowest few there, each with the symmetry that it nearly had, and the best once more with no symmetry and a bond stretched. The lowest, and up to three others that might be lower at this concentration, were then relaxed in this cell. A form with less symmetry is taken only if it's lower by about 0.03 eV. In r²SCAN, a dopant whose valence differs from the replaced atom's began with a moment, and unless one is given lost it, or was lower without it. A hybrid's own relaxation, which wasn't run, might trap a carrier that this leaves free.", "site": "Se site, beside 4 Zn", "point_group": "-43m", "keeps_the_site's_symmetry": true, "dopant's_move_ang": 0.0, "bonds_ang": ["Zn 2.582", "Zn 2.582", "Zn 2.582", "Zn 2.582"], "the_replaced_atom's_bonds_ang": ["Zn 2.454", "Zn 2.454", "Zn 2.454", "Zn 2.454"], "atoms_near_the_dopant_ang": ["Cl 0.000 0.000 0.000", "Zn -1.491 -1.491 -1.491", "Zn 1.491 1.491 -1.491", "Zn 1.491 -1.491 1.491", "Zn -1.491 1.491 1.491", "Se -0.020 -2.829 2.829", "Se 2.829 2.830 0.020", "Se 2.829 0.020 2.829", "Se 0.020 2.830 2.829", "Se 2.829 -2.829 -0.020", "Se -0.020 2.830 -2.830", "Se -2.830 -0.020 2.829", "Se -2.830 2.830 -0.020", "Se 0.020 -2.829 -2.830", "Se 2.829 -0.020 -2.830", "Se -2.830 0.020 -2.830", "Se -2.830 -2.829 0.020"]}, "lattice_strain": {"method": "r²SCAN in VASP 6.6.1 (our patched build): the doped cell's stress, less the undoped cell's and corrected for the plane waves' cutoff and the forces left on its atoms, over the host's stiffness. This is the strain that would free the cell, to first order, averaged over the dopant's orientations. It includes the free carriers' own effect. The bands below are at the undoped lattice, and the gap's further change is the undoped host's under this strain, in r²SCAN.", "known_error": "Against measured lattices, for 17 dopants in Si, Ge, diamond, GaAs, GaSb and two oxides, the median error in the strain over the dopants' density was 0.25 Å³, or 9%, with every sign right, which passed our check. In those oxides, Nb's in SrTiO₃ was 1% too large, and Sn's in In₂O₃ 37% too small. It has no layered host. ", "mean_linear_strain_percent": 0.508, "linear_strain_over_the_dopants'_density_ang3": 3.69, "gap's_further_change_eV": -0.065}, "bands": {"method": "Each method is a self-consistent run in VASP 6.6.1 (our patched build) on the structure above, with a Gaussian smearing of 0.08 eV and no spin–orbit coupling. Our own script unfolds its orbitals by projecting them on the host's Bloch states. A doped cell's band edge is where most of the weight of the host's edge state has gone, so the dopant's own states may lie in the gap beyond it. Where the dopant splits degenerate states, an edge or valley is the mean of those that fold onto one k-point of the cell. Changes are from the same cell with no dopant, and an edge's own shift is against the mean potential at the cores of the host's atoms beyond the dopant's neighbours. A share on an atom is that of the weight within all the atoms' spheres. Carriers count as free where over half of their orbital (or 35%, if that gives a whole number of them) lies on the host's few states nearest the edge, or nearly all on its nearest dozen, and the edge itself holds some. Two filled orbitals that share one such state evenly count as one. The plane waves reach 430 eV, with the PAW files Cl_GW, Se_GW and Zn_GW. The undoped host's Fermi surface for that many carriers comes from fine k-meshes of its primitive cell, in the same method, at 0 K, and gives the rigid bands' values. The unfolded band's shift and slope at 4 pairs of k-points then give the values with the dopant, and those with the same carriers in a uniform background in its place. Those points lie away from the array's Bragg planes, on HSE06's surface for the nearest of 0.5, 1, 2 or 3 carriers in the cell. An ordered array also slows an orbital just by mixing in the host's states that it folds nearby, as a random alloy wouldn't. So the slope is divided by that which the same mixture of up to 14 of the nearest would have in the rigid bands. The Fermi level and the edges keep the array's repulsion between those states, except among nearly level ones, whose mean is taken. The optical mass is ne²/ε₀ωp², with ωp unscreened, so a measured plasma edge lies lower by about √ε∞. It has no enhancement by phonons. None of these functionals has the carriers' dynamical screening, which narrows a real doped crystal's gap, and only the hybrid has part of their exchange. The absorption edge is the lowest vertical transition that the carriers don't block, whether or not it's allowed, with no excitons or band tails. The band that holds no carriers is taken to shift as its edge does. The array folds host states near the conduction edge onto each other, and the dopant's self-consistent potential mixes them. The scattering potential is the root-mean-square matrix element between those that first become nearly level, about 1.25 eV from the edge and 1.11 Å⁻¹ apart, times the cell's volume. Where a second band is nearly level at the same wavevector, the mean includes the element with it too, which may be zero by symmetry. In the Born approximation the rate of scattering between them goes as its square. It isn't a mobility, and says nothing of scattering between other states. It's left out where the dopant mixes them strongly with further levels.", "known_error": "The masses missed our check against measured plasma energies: for 10 pairs of host and dopant, HSE06's median error was 32%, and the meta-GGAs' 19 to 34%. In HSE06, Mo in In₂O₃ got no mass, and counts as a miss. P in Ge was within 1%, Sn in In₂O₃ about 10% too light, C in GaAs 45% too heavy, and Nb in SrTiO₃ 65% too light. Two labs' masses for Al in ZnO themselves differ by a factor of 1.8. The rise of the absorption edge, or of the Fermi level over the valence edge, missed our check: for 10 donors in oxides and GaN, HSE06's was always above the measured one, by a median of 0.24 eV, or 82%, and the meta-GGAs' by 0.23 to 0.29 eV. It had the right order in 39 of the 41 pairs of one lab's samples that differ by over 0.05 eV. The gap's narrowing by carriers missed our check: for Si in β-Ga₂O₃ and Zn in GaAs, HSE06 gave only about 12% of that inferred from measurements, and the meta-GGAs about 5%. In our tests on F in ZnO and Al in Si, a cutoff of 620 eV with finer grids moved the meta-GGAs' change of gap, Fermi level and mass by at most 1%. For Al in 54 atoms of Si, a finer k-mesh moved HSE06's by 3%, 1% and under 1%. The array's shape matters. For 147 dopants in two shapes of cell, scaled to one concentration, r²SCAN's change of gap differed by a median of 0.012 eV (28% of it), and for one in ten by over 0.04 eV, or more than its own size. Between two shapes of cell, for 120 donors and acceptors in r²SCAN, the dopant's effect on the Fermi level differed by a median of 0.006 eV (2% of its depth), and for one in ten by over 0.04 eV (9%). Its effect on the mass differed by under 4% of the mass for nine in ten. ", "HSE06, a screened hybrid": {"k_mesh": "2×2×2, shifted off Γ", "spin": "It was run without spin.", "outcome": "Each dopant gives 1 free electron to the host's conduction band, or 1.4×10²¹ cm⁻³.", "undoped_gap_eV": 2.377, "gap_change_eV": -0.114, "conduction_edge": {"shift_eV": -0.254, "weight_kept_percent": 98, "on_the_dopant_percent": 2.7}, "valence_edge": {"shift_eV": -0.14, "weight_kept_percent": 93, "on_the_dopant_percent": 1.1}, "free_electrons": {"with_the_dopant": {"fermi_level_above_the_conduction_edge_eV": 1.44, "fermi_level_above_the_valence_edge_eV": 3.703, "absorption_edge's_rise_eV": 1.454, "optical_mass_in_electron_masses": 0.401, "unscreened_plasma_energy_eV": 2.17}, "undoped_in_a_uniform_background": {"gap_change_eV": -0.135, "fermi_level_above_the_conduction_edge_eV": 1.482, "absorption_edge's_rise_eV": 1.475, "optical_mass_in_electron_masses": 0.387, "unscreened_plasma_energy_eV": 2.21}, "undoped_with_rigid_bands": {"fermi_level_above_the_conduction_edge_eV": 1.405, "absorption_edge's_rise_eV": 1.533, "optical_mass_in_electron_masses": 0.395, "unscreened_plasma_energy_eV": 2.19, "states_at_the_fermi_level_per_eV_cm3": 5.7e+21}}, "band_at_the_fermi_surface": {"slope_over_the_undoped_band's": 0.98, "at_each_pair_of_k_points": [0.93, 0.94, 1.01, 1.01], "with_only_the_seven_nearest_put_down_to_the_array": 0.96, "with_the_array's_own_slowing": 0.88, "weight_kept_percent": 85, "on_the_dopant_percent": 4.8, "mostly_in_its_shell": "s", "on_the_replaced_atom_when_undoped_percent": 2.7}, "scattering_potential_for_electrons_eV_ang3": 50.0}, "r²SCAN, a meta-GGA": {"k_mesh": "6×6×6, shifted off Γ", "spin": "It was run without spin.", "outcome": "Each dopant gives 1 free electron to the host's conduction band, or 1.4×10²¹ cm⁻³.", "undoped_gap_eV": 1.85, "gap_change_eV": -0.042, "conduction_edge": {"shift_eV": -0.172, "weight_kept_percent": 98, "on_the_dopant_percent": 2.5}, "valence_edge": {"shift_eV": -0.131, "weight_kept_percent": 93, "on_the_dopant_percent": 1.2}, "free_electrons": {"with_the_dopant": {"fermi_level_above_the_conduction_edge_eV": 1.338, "fermi_level_above_the_valence_edge_eV": 3.147, "absorption_edge's_rise_eV": 1.42, "optical_mass_in_electron_masses": 0.42, "unscreened_plasma_energy_eV": 2.12}, "undoped_in_a_uniform_background": {"gap_change_eV": -0.029, "fermi_level_above_the_conduction_edge_eV": 1.354, "absorption_edge's_rise_eV": 1.448, "optical_mass_in_electron_masses": 0.406, "unscreened_plasma_energy_eV": 2.16}, "undoped_with_rigid_bands": {"fermi_level_above_the_conduction_edge_eV": 1.35, "absorption_edge's_rise_eV": 1.474, "optical_mass_in_electron_masses": 0.408, "unscreened_plasma_energy_eV": 2.16, "states_at_the_fermi_level_per_eV_cm3": 6e+21}, "rigid_bands'_change_with_spin_orbit_coupling": {"fermi_level's_depth_eV": 0.0, "optical_mass_percent": 0}}, "band_at_the_fermi_surface": {"slope_over_the_undoped_band's": 0.97, "at_each_pair_of_k_points": [0.94, 0.94, 0.99, 0.99], "with_only_the_seven_nearest_put_down_to_the_array": 0.95, "with_the_array's_own_slowing": 0.89, "weight_kept_percent": 87, "on_the_dopant_percent": 4.4, "mostly_in_its_shell": "s", "on_the_replaced_atom_when_undoped_percent": 2.7}, "scattering_potential_for_electrons_eV_ang3": 46.0}, "TASK, a meta-GGA made for band gaps": {"k_mesh": "6×6×6, shifted off Γ", "spin": "It was run without spin.", "outcome": "Each dopant gives 1 free electron to the host's conduction band, or 1.4×10²¹ cm⁻³.", "undoped_gap_eV": 2.808, "gap_change_eV": -0.068, "conduction_edge": {"shift_eV": -0.198, "weight_kept_percent": 98, "on_the_dopant_percent": 2.6}, "valence_edge": {"shift_eV": -0.131, "weight_kept_percent": 93, "on_the_dopant_percent": 1.0}, "free_electrons": {"with_the_dopant": {"fermi_level_above_the_conduction_edge_eV": 1.211, "fermi_level_above_the_valence_edge_eV": 3.951, "absorption_edge's_rise_eV": 1.27, "optical_mass_in_electron_masses": 0.439, "unscreened_plasma_energy_eV": 2.08}, "undoped_in_a_uniform_background": {"gap_change_eV": -0.075, "fermi_level_above_the_conduction_edge_eV": 1.226, "absorption_edge's_rise_eV": 1.278, "optical_mass_in_electron_masses": 0.425, "unscreened_plasma_energy_eV": 2.11}, "undoped_with_rigid_bands": {"fermi_level_above_the_conduction_edge_eV": 1.207, "absorption_edge's_rise_eV": 1.334, "optical_mass_in_electron_masses": 0.429, "unscreened_plasma_energy_eV": 2.1, "states_at_the_fermi_level_per_eV_cm3": 6.3e+21}}, "band_at_the_fermi_surface": {"slope_over_the_undoped_band's": 0.98, "at_each_pair_of_k_points": [0.93, 0.94, 1.0, 1.0], "with_only_the_seven_nearest_put_down_to_the_array": 0.96, "with_the_array's_own_slowing": 0.9, "weight_kept_percent": 89, "on_the_dopant_percent": 4.2, "mostly_in_its_shell": "s", "on_the_replaced_atom_when_undoped_percent": 2.7}, "scattering_potential_for_electrons_eV_ang3": 40.0}, "LAK, a meta-GGA made for gaps and bonding": {"k_mesh": "6×6×6, shifted off Γ", "spin": "It was run without spin.", "outcome": "Each dopant gives 1 free electron to the host's conduction band, or 1.4×10²¹ cm⁻³.", "undoped_gap_eV": 2.324, "gap_change_eV": -0.061, "conduction_edge": {"shift_eV": -0.187, "weight_kept_percent": 97, "on_the_dopant_percent": 2.8}, "valence_edge": {"shift_eV": -0.126, "weight_kept_percent": 93, "on_the_dopant_percent": 1.1}, "free_electrons": {"with_the_dopant": {"fermi_level_above_the_conduction_edge_eV": 1.214, "fermi_level_above_the_valence_edge_eV": 3.476, "absorption_edge's_rise_eV": 1.272, "optical_mass_in_electron_masses": 0.424, "unscreened_plasma_energy_eV": 2.11}, "undoped_in_a_uniform_background": {"gap_change_eV": -0.012, "fermi_level_above_the_conduction_edge_eV": 1.235, "absorption_edge's_rise_eV": 1.343, "optical_mass_in_electron_masses": 0.411, "unscreened_plasma_energy_eV": 2.15}, "undoped_with_rigid_bands": {"fermi_level_above_the_conduction_edge_eV": 1.238, "absorption_edge's_rise_eV": 1.358, "optical_mass_in_electron_masses": 0.411, "unscreened_plasma_energy_eV": 2.15, "states_at_the_fermi_level_per_eV_cm3": 6.2e+21}}, "band_at_the_fermi_surface": {"slope_over_the_undoped_band's": 0.97, "at_each_pair_of_k_points": [0.94, 0.94, 0.99, 0.99], "with_only_the_seven_nearest_put_down_to_the_array": 0.93, "with_the_array's_own_slowing": 0.84, "weight_kept_percent": 81, "on_the_dopant_percent": 5.0, "mostly_in_its_shell": "s", "on_the_replaced_atom_when_undoped_percent": 2.7}, "scattering_potential_for_electrons_eV_ang3": 52.0}, "agreement": "The methods agree on the number of free carriers. At the undoped lattice the gap narrows in HSE06, r²SCAN, TASK and LAK. Against the rigid bands', the optical mass changes by no more than 8% in HSE06, r²SCAN, TASK and LAK."}, "run_times": ["PBEsol relaxation of a doped cell in VASP, 6 runs (64 atoms): 412 to 940 s each on 8 vCPUs (AMD EPYC).", "r²SCAN relaxation of a doped cell in VASP, 2 runs (64 atoms): 1,354 to 6,065 s each on 32 vCPUs (Intel Xeon).", "r²SCAN relaxation of a doped cell in VASP (32 atoms): 734 s on 8 vCPUs (AMD EPYC).", "r²SCAN bands of the doped cell in VASP (32 atoms): 520 s on 16 vCPUs (Intel Xeon).", "r²SCAN stress of the doped cell in VASP (32 atoms): 730 s on 16 vCPUs (AMD EPYC).", "r²SCAN stress of the undoped cell in VASP (32 atoms): 493 s on 16 vCPUs (AMD EPYC).", "r²SCAN bands of the undoped cell in VASP (32 atoms): 523 s on 16 vCPUs (AMD EPYC).", "r²SCAN bands of the undoped cell with carriers in a uniform background in VASP (32 atoms): 524 s on 16 vCPUs (AMD EPYC).", "TASK bands of the doped cell in VASP (32 atoms): 787 s on 16 vCPUs (Intel Xeon).", "TASK bands of the undoped cell in VASP (32 atoms): 653 s on 16 vCPUs (AMD EPYC).", "TASK bands of the undoped cell with carriers in a uniform background in VASP (32 atoms): 397 s on 16 vCPUs (AMD EPYC).", "LAK bands of the doped cell in VASP (32 atoms): 640 s on 16 vCPUs (AMD EPYC).", "LAK bands of the undoped cell in VASP (32 atoms): 620 s on 16 vCPUs (AMD EPYC).", "LAK bands of the undoped cell with carriers in a uniform background in VASP (32 atoms): 650 s on 16 vCPUs (AMD EPYC).", "HSE06 bands of the doped cell in VASP (32 atoms): 1,241 s on 32 vCPUs (AMD EPYC).", "HSE06 bands of the undoped cell in VASP (32 atoms): 1,000 s on 32 vCPUs (AMD EPYC).", "HSE06 bands of the undoped cell with carriers in a uniform background in VASP (32 atoms): 1,131 s on 32 vCPUs (AMD EPYC)."]}